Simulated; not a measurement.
{"formula": "YCo2GeSi", "space_group": "I4mm", "property": "Bader charges", "method": {"name": "r²SCAN, with Bader's analysis of the density", "program": "our DFT code", "known_error": "In our tests on over 100 crystals, our DFT code's and VASP's mean charges of an element differed by 0.01 e in the median, and by about 0.3 e at most, in perchlorates, where our DFT code's match a calculation with all the electrons."}, "notes": ["A Bader charge is not an oxidation state: in a salt it's usually smaller, and in an alloy it also counts how the atoms share the space.", "Our own script averages the atoms' charges, and gives any maximum of the density on a bond between two like atoms of a non-metal or metalloid to those atoms.", "Electrons between the atoms, as in an electride, count as an atom's unless the density has a maximum there.", "The remaining notes are on the crystal's structure and ground state.", "r²SCAN puts the magnetic metals Cr, Fe and Co too low in energy beside many of their compounds, so one that has been made can seem unstable, most of all where that element is among its competing phases."], "values": {"mean_charges_e": {"Y": 1.72, "Co": -0.5, "Ge": -0.62, "Si": -0.11}, "mean_basin_volumes_Å3": {"Y": 14.4, "Co": 13.7, "Ge": 17.9, "Si": 15.0}}, "structure": {"cell": {"a": 3.884, "c": 9.915}, "sites": [["Y", "2a", 0, 0, 0], ["Co", "4b", 0, 0.5, 0.243], ["Ge", "2a", 0, 0, 0.3725], ["Si", "2a", 0, 0, 0.6304]], "relaxed_in": "r²SCAN", "starting_structure": "a calculated one from the Open Quantum Materials Database"}, "ground_state": {"method": "r²SCAN", "program": "our DFT code", "energy_above_hull_meV_per_atom": 3, "magnetic_order": "none"}, "run_times": {"this_property": ["Our DFT code, r²SCAN single point with Bader charges (5 atoms, 1,125 k-points): 23 s on 4 vCPUs (AMD EPYC)."]}}